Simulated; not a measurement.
{"formula": "LaNiAuGa2", "space_group": "P4/nmm", "property": "electric field gradients and quadrupole couplings", "method": {"name": "r²SCAN", "program": "our DFT code", "known_error": "These runs use's own PAW data, which differ from the ground state's."}, "notes": ["The gradients are for atoms at rest. Vzz is the tensor's principal value of largest size. A coupling is the size of eQVzz/h, for the isotope's tabulated quadrupole moment Q (Stone, IAEA, INDC(NDS)-0833, 2021). A site's number counts its element's sites in the structure's order.", "Spin–orbit coupling is left out, which can move the gradients at and beside Au. In our tests it moved some heavy elements' by next to nothing, and Bi's in Bi₂Se₃ by over half."], "caution": "Some of these results are doubtful; see the notes after them.", "structure": {"origin_choice": 2, "cell": {"a": 4.326, "c": 10.142}, "sites": [["La", "2c", 0.25, 0.25, 0.2628], ["Ni", "2c", 0.25, 0.25, 0.6159], ["Au", "2a", 0.75, 0.25, 0], ["Ga", "2b", 0.75, 0.25, 0.5], ["Ga", "2c", 0.25, 0.25, 0.8478]], "relaxed_in": "r²SCAN", "starting_structure": "a calculated one from the Open Quantum Materials Database"}, "values": {"sites": {"La": {"Vzz_1e21_V_per_m2": 4.22, "asymmetry": 0.0, "isotope": "139La", "quadrupole_coupling_size_MHz": 21.0, "highest_NQR_line_MHz": 4.5}, "Ni": {"Vzz_1e21_V_per_m2": -1.3, "asymmetry": 0.0, "isotope": "61Ni", "quadrupole_coupling_size_MHz": 5.08, "highest_NQR_line_MHz": 2.54}, "Au": {"Vzz_1e21_V_per_m2": -4.64, "asymmetry": 0.0, "Vzz_axis": "along c", "isotope": "197Au", "quadrupole_coupling_size_MHz": 61.3, "highest_NQR_line_MHz": 30.7}, "Ga1": {"Vzz_1e21_V_per_m2": -1.94, "asymmetry": 0.0, "isotope": "69Ga", "quadrupole_coupling_size_MHz": 8.03, "highest_NQR_line_MHz": 4.01}, "Ga2": {"Vzz_1e21_V_per_m2": -2.62, "asymmetry": 0.0, "isotope": "69Ga", "quadrupole_coupling_size_MHz": 10.8, "highest_NQR_line_MHz": 5.41}}}, "ground_state": {"method": "r²SCAN", "program": "our DFT code", "energy_above_hull_meV_per_atom": 43, "magnetic_order": "none"}, "notes_on_the_results": {"notes": ["At Au, a coarser mesh of k-points changes the gradient by 9%.", "By Löwdin's projections in our DFT code, Au's d orbitals hold 9.59 electrons, and dxy + dx²−y² − (dxz + dyz)/2 − dz² is +0.03, with z along the axis of Vzz. These counts move charge from anions to cations, so they compare only between sites with like neighbours, and to about 0.03 electron. A positive imbalance makes Vzz more positive, but uneven p orbitals, which aren't counted, often outweigh it.", "The gradient at Au is less sure than the known error says. Those of linear gold(I) were 11 to 38% too small, and those of square-planar gold(III) up to 1.9 mm/s off, most of all where the measured one is near zero.", "The gradient at Ni is less sure than the known error says. In our repeats of gradients over 0.3 × 10²¹ V/m² that passed our other checks, our DFT code's and VASP's sizes differed by over a quarter at 17 of 48 sites of Ni, against 4% of the sites of most other elements.", "At La, Ni, Ga1 and Ga2, a coarser mesh of k-points may change the gradient by up to a quarter, or by 0.04 × 10²¹ V/m² where it is small."]}, "run_times": {"this_property": ["Our DFT code, r²SCAN single point with electric field gradients (10 atoms, 2,048 k-points): 83 s on 4 vCPUs (Intel Xeon).", "Our DFT code, r²SCAN single point with electric field gradients on a coarser k-mesh as a check (10 atoms, 968 k-points): 40 s on 4 vCPUs (Intel Xeon).", "Our DFT code, r²SCAN single point (10 atoms, 486 k-points): 37 s on 4 vCPUs (AMD EPYC).", "Together these used 11 vCPU-minutes."]}}